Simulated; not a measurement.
{"formula": "Li2CaHgCl6", "space_group": "R3", "property": "Bader charges", "method": {"name": "r²SCAN, with Bader's analysis of the density", "program": "our DFT code", "known_error": "In our tests on over 100 crystals, our DFT code's and VASP's mean charges of an element differed by 0.01 e in the median, and by about 0.3 e at most, in perchlorates, where our DFT code's match a calculation with all the electrons."}, "notes": ["Sites are numbered by element in the order of the structure's list, and are given only where an element's atoms differ by 0.05 e or more.", "A Bader charge is not an oxidation state: in a salt it's usually smaller, and in an alloy it also counts how the atoms share the space.", "Our own script averages the atoms' charges, and gives any maximum of the density on a bond between two like atoms of a non-metal or metalloid to those atoms.", "The values leave out spin–orbit coupling.", "The remaining notes are on the crystal's structure and ground state.", "The gap of a halide in r²SCAN is typically 25 to 35% too narrow, by our tests."], "values": {"mean_charges_e": {"Li": 0.92, "Ca": 1.61, "Hg": 0.99, "Cl": -0.74}, "charges_of_unlike_sites_e": {"Cl1": -0.71, "Cl2": -0.77}, "mean_basin_volumes_Å3": {"Li": 3.8, "Ca": 13.4, "Hg": 20.5, "Cl": 30.9}}, "structure": {"cell": {"a": 6.623, "c": 17.97}, "sites": [["Li", "3a", 0, 0, 0], ["Li", "3a", 0, 0, 0.4904], ["Ca", "3a", 0, 0, 0.6937], ["Hg", "3a", 0, 0, 0.199], ["Cl", "9b", 0.0091, 0.365, 0.2577], ["Cl", "9b", 0.0133, 0.6399, 0.7589]], "relaxed_in": "r²SCAN", "starting_structure": "a calculated one from the Alexandria database"}, "ground_state": {"method": "r²SCAN", "program": "our DFT code", "energy_above_hull_meV_per_atom": 33, "magnetic_order": "none"}, "run_times": {"this_property": ["Our DFT code, r²SCAN single point with Bader charges (10 atoms, 6×6×6 k-mesh): 41 s on 4 vCPUs (Intel Xeon)."]}}